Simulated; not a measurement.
{"formula": "La2HfIn9", "space_group": "P4/mmm", "property": "relaxed structure and formation energy", "method": {"name": "r²SCAN", "program": "dft", "known_error": "On alloys and other crystals with few anions or none in our tests, it missed measured formation enthalpies by 0.05 eV per atom and volumes by 1.5% on average. Its competing phases and elements may have used any of our builds. Put on one zero, their energies agreed within 0.13 meV per atom in nine of ten, but about one magnetic run in fifty ended in another state."}, "notes": ["A learned potential took the relaxation's first steps, and DFT finished it. No distortion of lower symmetry was looked for, except any that an order of spins or orbitals brings, so the crystal may be unstable against one.", "The values with spin–orbit coupling rest on a further run, with no atom moved. All the others leave it out.", "The hull is built from a list of measured and predicted phases of these elements, in the same method. Most of those were relaxed by a learned potential and then loosely by DFT, which in a few left the potential's cell as it was.", "In our tests the cohesive energies of 22 transition metals missed by 0.4 eV per atom on average, and a compound carries its elements' errors in proportion.", "The states at the Fermi level are averaged over about 0.1 eV.", "A label such as In1 counts that element's sites, in the structure's order.", "The formation energy is relative to double hcp La, hcp Hf and tetragonal In.", "Our list of phases has no other structure of this formula, so none was compared."], "values": {"formation_energy_eV_per_atom": -0.441, "energy_above_hull_meV_per_atom": 32, "cohesive_energy_eV_per_atom": 3.43, "band_gap_eV": 0.0, "states_at_fermi_level_per_eV_per_atom": 0.4, "unenhanced_sommerfeld_coefficient_mJ_per_K2_per_mol_of_atoms": 0.95, "density_g_per_cm3": 8.12, "volume_Å3_per_atom": 25.39, "magnetic_order": "none", "formation_energy_with_spin_orbit_eV_per_atom": -0.445, "band_gap_with_spin_orbit_eV": 0.0, "states_at_fermi_level_with_spin_orbit_per_eV_per_atom": 0.4, "dimensions_of_bonding": 3, "is_polar": false, "nearest_neighbours_Å": {"Hf–In": 3.16, "In–In": 3.16, "La–In": 3.31}, "neighbours": {"La": "12 In (4 at 3.31, 4 at 3.34 and 4 at 3.39 Å) [cuboctahedron]", "Hf": "12 In (8 at 3.16 and 4 at 3.31 Å) [cuboctahedron]", "In1": "8 In at 3.16 Å and 4 Hf at 3.31 Å [cuboctahedron]", "In2": "8 In (4 at 3.31 and 4 at 3.33 Å) and 4 La at 3.39 Å [cuboctahedron]", "In3": "4 La at 3.31 Å and 8 In (4 at 3.33 and 4 at 3.40 Å) [cuboctahedron]", "In4": "2 Hf at 3.16 Å, 8 In (2 at 3.16, 4 at 3.31 and 2 at 3.40 Å) and 2 La at 3.34 Å [cuboctahedron]"}, "lowest_mixture_of_other_formulas": [{"formula": "LaIn3", "space_group": "P6_3/mmc", "share_of_atoms": 0.611, "formation_energy_eV_per_atom": -0.598, "structure_is_by_analogy": true}, {"formula": "Hf2In5", "space_group": "P4/mbm", "share_of_atoms": 0.292, "formation_energy_eV_per_atom": -0.251, "structure_is_from": "the Materials Project"}, {"formula": "LaIn6", "space_group": "P4/nbm", "share_of_atoms": 0.097, "formation_energy_eV_per_atom": -0.353, "structure_is_by_analogy": true}], "energy_above_that_mixture_meV_per_atom": 32}, "structure": {"cell": {"a": 4.684, "c": 13.886}, "sites": [["La", "2g", 0, 0, 0.3236], ["Hf", "1a", 0, 0, 0], ["In", "1c", 0.5, 0.5, 0], ["In", "2e", 0, 0.5, 0.5], ["In", "2h", 0.5, 0.5, 0.33], ["In", "4i", 0, 0.5, 0.1524]], "relaxed_in": "r²SCAN", "before_relaxation": {"source": "a calculated one, made by putting other elements into a structure from the Materials Project or the Crystallography Open Database and relaxing it with the learned potential PET-OMat", "space_group": "P4/mmm", "cell": {"a": 4.663, "c": 14.353}, "sites": [["La", "2g", 0, 0, 0.3216], ["Hf", "1a", 0, 0, 0], ["In", "1c", 0.5, 0.5, 0], ["In", "2e", 0, 0.5, 0.5], ["In", "2h", 0.5, 0.5, 0.3378], ["In", "4i", 0, 0.5, 0.1522]]}}, "notes_on_the_results": {"notes": ["No lower state came from starting with parallel or opposed spins."]}, "run_times": {"relaxation_and_ground_state": ["The learned potential PET-MAD, first guess at the structure, which DFT may not use (12 atoms): 12 s on 4 vCPUs (Intel Xeon).", "r²SCAN single point, 5 runs (12 atoms): from 14 s (128 k-points, light settings) to 28 s (288 k-points) on 4 vCPUs (AMD EPYC), summing to 1.8 min.", "r²SCAN single point, 3 runs (24 atoms, 64 k-points, spin-polarised, light settings): 10 to 17 s each on 16 vCPUs (AMD EPYC), summing to 40 s.", "r²SCAN relaxation (12 atoms, 128 k-points, 5 steps): 18 s on 16 vCPUs (AMD EPYC).", "r²SCAN single point with band energies (12 atoms, 144 k-points, bands at 102 k-points): 16 s on 16 vCPUs (AMD EPYC).", "r²SCAN single point with density of states (12 atoms, 72 k-points, 576-point k-mesh for the density of states): 14 s on 16 vCPUs (AMD EPYC).", "r²SCAN+SOC single point with density of states (12 atoms, 72 k-points, 576-point k-mesh for the density of states): 32 s on 16 vCPUs (AMD EPYC).", "Together these used 40 vCPU-minutes."]}}